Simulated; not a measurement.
{"material": "amorphous La₀.₇Sr₀.₃O₁.₃₅ on 4H-SiC", "family": "amorphous insulators on GaN and silicon carbide", "design": {"channel": "4H-SiC", "host": "La", "guest": "Sr", "share": 0.3, "nitrogen": 0}, "what": "one cell of amorphous La₀.₇Sr₀.₃O₁.₃₅", "formula": "La28Sr12O54", "method": "Quenched from the melt with the learned potential PET-MAD, which also gave the vibrations, and relaxed with its cell in r²SCAN (our DFT code). The gap with vibrations is from one snapshot, so its difference from the gap at rest is noisy. A gap is at Γ. It passes over one filled level for every 20 anions, and up to as many empty ones that are spread over fewer than ten atoms. The optical permittivity is from r²SCAN in VASP.", "check_against_measurements": {"summary": "Barriers for holes were compared with 18 photoemission values from three groups, mostly of simple oxides on GaN. A change of insulator within one group's values was 0.63 eV off, against 1.03 eV for predicting no change, but among the metal oxides alone it was hardly better than predicting no change. Barriers for electrons failed the same check (1.6 eV off, no better than no change), and oxynitrides, the interface's own dipole and the other properties are unchecked.", "properties": {"barrier for holes": {"bar": "missed, with an error in a change of 0.63 eV, where 0.5 was allowed and predicting no change gives 1.03", "least_change_taken_as_resolved": "0.65 eV"}}, "failed": {"barrier for electrons": "an error in a change of 1.63 eV, against a bar of 0.50 and 1.60 for predicting no change"}}, "known_limit": "Against 12 measured cases on GaN and SiC, ten of this method's conduction edges were within about 0.8 eV, as often high as low. MgO's was about 3 eV too low, and that of an oxide of Al and Ti 1.5 eV too high. So a change in the barrier for electrons between insulators was no better than predicting none.", "caveats": ["By our own rule, a cell is partly crystallised if its cations' strongest Bragg peak is over half a perfect crystal's. Glassy ones have 0.15 to 0.4 of it, and some lie between.", "The hybrid's gaps of these glasses can miss those of real films by about 2 eV either way. Silica's is 9.9 eV against a measured 8.9 (Afanas'ev and Stesmans, 2000), and MgO's barriers on GaN are 2.3 eV for holes and 0.1 for electrons, against a measured 1.2 and 2.8 (Supardan and colleagues, 2019)."], "quench_ps": 13.8, "partly_crystallised": false, "density_g_cm3": 5.061, "optical_permittivity_zz": 3.619, "gap_ev": {"r2scan": 2.958, "hse06": 3.868, "dielectric_dependent_pbe0": 4.809, "dielectric_dependent_pbe0_with_vibrations": 4.809}, "cations": {"La": {"anions_around": 5.714, "median_bond_angstrom": 2.426}, "Sr": {"anions_around": 5.167, "median_bond_angstrom": 2.516}}, "largest_force_left_ev_angstrom": 0.03, "structure_from_learned_potential": {"lattice_angstrom": [[12.433, 0.0, 0.0], [0.0, 12.433, 0.0], [0.0, 0.0, 12.433]], "sites_fractional": [["La", 0.3189, 0.4703, 0.2468], ["Sr", 0.3747, 0.0737, 0.748], ["Sr", 0.3862, 0.3295, 0.5024], ["La", 0.626, 0.4842, 0.6036], ["Sr", 0.1242, 0.6534, 0.2252], ["La", 0.9779, 0.4081, 0.763], ["La", 0.5862, 0.2483, 0.7834], ["La", 0.0673, 0.953, 0.2353], ["O", 0.0203, 0.5838, 0.6831], ["La", 0.3336, 0.8974, 0.2389], ["O", 0.497, 0.3693, 0.672], ["O", 0.2702, 0.5813, 0.1085], ["La", 0.8677, 0.4285, 0.4477], ["Sr", 0.7254, 0.5065, 0.9039], ["O", 0.0121, 0.0088, 0.5772], ["O", 0.9369, 0.6448, 0.1559], ["O", 0.9329, 0.4813, 0.9585], ["La", 0.8554, 0.9465, 0.4778], ["O", 0.6416, 0.3281, 0.9432], ["Sr", 0.1595, 0.4442, 0.0143], ["La", 0.912, 0.4464, 0.1527], ["O", 0.1081, 0.2407, 0.0428], ["La", 0.4399, 0.9614, 0.5243], ["O", 0.4946, 0.4967, 0.1768], ["O", 0.7829, 0.686, 0.8436], ["Sr", 0.2142, 0.8607, 0.9508], ["Sr", 0.6787, 0.9833, 0.7094], ["O", 0.4651, 0.801, 0.4355], ["La", 0.41, 0.1836, 0.2503], ["La", 0.3116, 0.3685, 0.7441], ["O", 0.1649, 0.4585, 0.8213], ["La", 0.6432, 0.168, 0.4641], ["O", 0.5266, 0.6435, 0.6361], ["La", 0.1276, 0.2632, 0.2361], ["O", 0.6676, 0.0978, 0.8695], ["O", 0.2078, 0.7041, 0.5892], ["Sr", 0.0123, 0.1898, 0.4965], ["La", 0.8525, 0.666, 0.6807], ["O", 0.9722, 0.8479, 0.3664], ["La", 0.6086, 0.926, 0.2778], ["O", 0.3417, 0.7359, 0.8643], ["O", 0.6818, 0.0923, 0.2328], ["O", 0.7299, 0.8128, 0.358], ["O", 0.8281, 0.135, 0.451], ["O", 0.5495, 0.125, 0.6326], ["O", 0.2653, 0.2197, 0.6589], ["O", 0.4897, 0.8338, 0.1597], ["O", 0.9831, 0.5787, 0.4052], ["O", 0.2301, 0.0448, 0.8788], ["O", 0.0948, 0.4461, 0.1953], ["La", 0.8574, 0.6847, 0.3216], ["La", 0.9588, 0.1689, 0.9777], ["O", 0.7855, 0.4729, 0.7187], ["O", 0.4106, 0.246, 0.8607], ["La", 0.6356, 0.7697, 0.522], ["O", 0.0072, 0.3761, 0.5673], ["O", 0.4892, 0.501, 0.4409], ["O", 0.3031, 0.3326, 0.1077], ["Sr", 0.1213, 0.0983, 0.722], ["Sr", 0.9354, 0.6839, 0.9652], ["O", 0.2746, 0.971, 0.6152], ["O", 0.245, 0.5915, 0.3729], ["O", 0.453, 0.024, 0.3412], ["La", 0.3738, 0.639, 0.5036], ["O", 0.9935, 0.2232, 0.8021], ["O", 0.1824, 0.833, 0.1412], ["O", 0.0834, 0.7524, 0.8675], ["O", 0.9422, 0.3189, 0.312], ["O", 0.9456, 0.046, 0.1184], ["O", 0.2757, 0.2989, 0.3423], ["O", 0.8391, 0.259, 0.093], ["O", 0.6456, 0.9748, 0.4797], ["O", 0.2892, 0.4809, 0.5938], ["La", 0.6619, 0.1681, 0.0428], ["La", 0.6055, 0.4406, 0.3146], ["O", 0.697, 0.3577, 0.4789], ["O", 0.4862, 0.1922, 0.0836], ["O", 0.0434, 0.1148, 0.3225], ["La", 0.1202, 0.5322, 0.5189], ["O", 0.7901, 0.8402, 0.6171], ["La", 0.861, 0.1561, 0.2543], ["La", 0.1407, 0.8738, 0.5296], ["Sr", 0.4404, 0.6634, 0.0689], ["La", 0.1864, 0.6466, 0.7689], ["O", 0.5364, 0.5763, 0.9191], ["O", 0.7512, 0.6126, 0.5158], ["O", 0.5283, 0.8753, 0.68], ["O", 0.5233, 0.2742, 0.3632], ["La", 0.2899, 0.1682, 0.0077], ["O", 0.2102, 0.9054, 0.3721], ["O", 0.2667, 0.0718, 0.1711], ["Sr", 0.4736, 0.393, 0.0109], ["La", 0.5112, 0.7198, 0.8029], ["O", 0.7827, 0.5023, 0.2825]]}, "structure_after_r2scan": {"lattice_angstrom": [[12.351, -0.422, -0.245], [-0.422, 12.325, -0.004], [-0.245, -0.004, 12.53]], "sites_fractional": [["La", 0.3212, 0.4824, 0.2409], ["Sr", 0.4049, 0.9418, 0.808], ["Sr", 0.3799, 0.3258, 0.4916], ["La", 0.6316, 0.4729, 0.599], ["Sr", 0.1058, 0.6432, 0.2281], ["La", 0.975, 0.4115, 0.7578], ["La", 0.5201, 0.2228, 0.775], ["La", 0.0929, 0.9729, 0.2488], ["O", 0.0222, 0.6131, 0.6822], ["La", 0.3305, 0.8008, 0.2876], ["O", 0.4826, 0.3689, 0.6684], ["O", 0.2754, 0.6138, 0.1152], ["La", 0.8732, 0.4056, 0.4301], ["Sr", 0.7232, 0.4823, 0.8912], ["O", 0.0341, 0.0112, 0.5848], ["O", 0.9203, 0.6451, 0.1536], ["O", 0.9232, 0.4853, 0.9475], ["La", 0.8706, 0.9615, 0.4817], ["O", 0.6206, 0.3059, 0.9185], ["Sr", 0.1603, 0.4578, 0.0056], ["La", 0.9017, 0.4432, 0.1415], ["O", 0.0978, 0.2575, 0.0249], ["La", 0.4324, 0.9674, 0.5298], ["O", 0.494, 0.5081, 0.1718], ["O", 0.7581, 0.685, 0.8391], ["Sr", 0.2355, 0.8445, 0.0041], ["Sr", 0.6787, 0.9972, 0.6955], ["O", 0.4696, 0.8014, 0.4325], ["La", 0.3972, 0.1685, 0.2519], ["La", 0.286, 0.3734, 0.7228], ["O", 0.1655, 0.4804, 0.8107], ["La", 0.6403, 0.1658, 0.4489], ["O", 0.5555, 0.6373, 0.6428], ["La", 0.1215, 0.2651, 0.2217], ["O", 0.5899, 0.0622, 0.8622], ["O", 0.2266, 0.712, 0.6006], ["Sr", 0.0553, 0.2013, 0.5144], ["La", 0.8496, 0.6692, 0.6781], ["O", 0.9902, 0.8506, 0.3897], ["La", 0.599, 0.9242, 0.2836], ["O", 0.3765, 0.7588, 0.8793], ["O", 0.678, 0.0797, 0.2094], ["O", 0.7354, 0.8173, 0.353], ["O", 0.8314, 0.1492, 0.4417], ["O", 0.5479, 0.1263, 0.6108], ["O", 0.2308, 0.2315, 0.6208], ["O", 0.4694, 0.8326, 0.17], ["O", 0.9905, 0.5724, 0.3909], ["O", 0.2508, 0.0163, 0.9007], ["O", 0.0893, 0.4538, 0.1784], ["La", 0.8568, 0.6843, 0.3273], ["La", 0.9498, 0.1676, 0.9677], ["O", 0.7925, 0.4747, 0.7142], ["O", 0.3628, 0.2703, 0.8606], ["La", 0.6452, 0.7767, 0.5199], ["O", 0.0102, 0.3904, 0.5688], ["O", 0.4898, 0.5056, 0.4431], ["O", 0.2985, 0.3542, 0.1002], ["Sr", 0.1597, 0.0836, 0.732], ["Sr", 0.9249, 0.687, 0.9675], ["O", 0.2859, 0.9645, 0.6466], ["O", 0.2647, 0.6307, 0.3664], ["O", 0.4816, 0.0454, 0.3625], ["La", 0.3876, 0.635, 0.5239], ["O", 0.995, 0.2282, 0.7962], ["O", 0.176, 0.8281, 0.1803], ["O", 0.0969, 0.7452, 0.9027], ["O", 0.935, 0.3191, 0.2834], ["O", 0.9653, 0.0547, 0.1218], ["O", 0.2721, 0.3065, 0.3292], ["O", 0.8231, 0.2428, 0.0744], ["O", 0.6624, 0.974, 0.4894], ["O", 0.2818, 0.4795, 0.568], ["La", 0.6362, 0.152, 0.0293], ["La", 0.6013, 0.4505, 0.3142], ["O", 0.6963, 0.359, 0.472], ["O", 0.4652, 0.1864, 0.0799], ["O", 0.0426, 0.1226, 0.3384], ["La", 0.1155, 0.5545, 0.5256], ["O", 0.8017, 0.8489, 0.6226], ["La", 0.8615, 0.1449, 0.2447], ["La", 0.1463, 0.8754, 0.5317], ["Sr", 0.4526, 0.6688, 0.0571], ["La", 0.192, 0.6698, 0.7827], ["O", 0.5431, 0.5639, 0.9178], ["O", 0.7588, 0.6197, 0.5094], ["O", 0.5331, 0.8685, 0.6774], ["O", 0.517, 0.2821, 0.3475], ["La", 0.2726, 0.1742, 0.0011], ["O", 0.255, 0.9265, 0.3998], ["O", 0.2267, 0.1038, 0.1744], ["Sr", 0.4703, 0.3902, 0.0083], ["La", 0.5629, 0.7086, 0.8091], ["O", 0.7821, 0.4949, 0.2792]]}, "run_times": ["r²SCAN and HSE06 on the channel's crystal in our DFT code (8 atoms): 8 s on 16 vCPUs (Intel Xeon).", "melt, quench and vibrations of the glass with PET-MAD, 6 runs (94 atoms): 1,243 to 1,308 s each on 4 vCPUs (AMD EPYC).", "r²SCAN relaxation of the glass in our DFT code, 6 runs (94 atoms): 327 to 1,416 s each on 16 vCPUs (Intel Xeon).", "levels of the glass in our DFT code, once with HSE06 and twice with dielectric-dependent PBE0, 6 runs (94 atoms): 475 to 871 s each on 16 vCPUs (Intel Xeon).", "melt and quench of the insulator on the channel with PET-MAD, 10 runs (267 atoms): 1,314 to 2,033 s each on 16 vCPUs (AMD EPYC).", "r²SCAN relaxation of the stack in our DFT code, 10 runs (363 atoms): 246 to 812 s each on 16 vCPUs (Intel Xeon)."]}